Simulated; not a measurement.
{"material": "amorphous Al₀.₈Hf₀.₂O₁.₆ on GaN", "family": "amorphous insulators on GaN and silicon carbide", "design": {"channel": "GaN", "host": "Al", "guest": "Hf", "share": 0.2, "nitrogen": 0}, "what": "one periodic stack of amorphous Al₀.₈Hf₀.₂O₁.₆ and GaN(0001), with two interfaces", "formula": "Al36Ga120Hf9H18N120O81", "method": "Quenched from the melt with the learned potential PET-MAD, and partly relaxed in r²SCAN with the channel's inner planes held. The barriers use this stack's line-up, HSE06 edges for the channel, and dielectric-dependent PBE0 edges for the vibrating glass. The channel is two mirrored halves, whose backs are capped with hydrogen and face each other across a gap.", "check_against_measurements": {"summary": "Barriers for holes were compared with 18 photoemission values from three groups, mostly of simple oxides on GaN. A change of insulator within one group's values was 0.63 eV off, against 1.03 eV for predicting no change, but among the metal oxides alone it was hardly better than predicting no change. Barriers for electrons failed the same check (1.6 eV off, no better than no change), and oxynitrides, the interface's own dipole and the other properties are unchecked.", "properties": {"barrier for holes": {"bar": "missed, with an error in a change of 0.63 eV, where 0.5 was allowed and predicting no change gives 1.03", "least_change_taken_as_resolved": "0.65 eV"}}, "failed": {"barrier for electrons": "an error in a change of 1.63 eV, against a bar of 0.50 and 1.60 for predicting no change"}}, "known_limit": "Against 12 measured cases on GaN and SiC, ten of this method's conduction edges were within about 0.8 eV, as often high as low. MgO's was about 3 eV too low, and that of an oxide of Al and Ti 1.5 eV too high. So a change in the barrier for electrons between insulators was no better than predicting none.", "caveats": ["By our own rule, a cell is partly crystallised if its cations' strongest Bragg peak is over half a perfect crystal's. Glassy ones have 0.15 to 0.4 of it, and some lie between.", "The hybrid's gaps of these glasses can miss those of real films by about 2 eV either way. Silica's is 9.9 eV against a measured 8.9 (Afanas'ev and Stesmans, 2000), and MgO's barriers on GaN are 2.3 eV for holes and 0.1 for electrons, against a measured 1.2 and 2.8 (Supardan and colleagues, 2019)."], "against_photoemission": "This very pair wasn't compared. In the check's Al₂O₃ on GaN, the insulator's conduction edge over the channel's valence edge is 0.13 eV above the median of 3 series of measurements (whose values span 0.8 eV), and the barrier for holes is within 0.1 eV of the median of 2 series of measurements (whose values span 0.8 eV). This design may miss by another amount.", "quench_ps": 13.8, "partly_crystallised": false, "strongest_bragg_peak_of_the_cations": 0.338, "barriers_ev": {"electrons": 2.296, "holes": 1.63}, "r2scan_gap_at_one_k_point_ev": 2.148, "largest_force_left_ev_angstrom": 0.065, "structure_from_learned_potential": {"lattice_angstrom": [[9.567, 5.524, 0.0], [-9.567, 5.524, 0.0], [0.0, 0.0, 45.431]], "sites_fractional": [["Ga", 0.0063, 0.5007, 0.6175], ["Ga", 0.1655, 0.832, 0.618], ["Ga", 0.0002, 0.9988, 0.6159], ["Ga", 0.1701, 0.3347, 0.6168], ["Ga", 0.3311, 0.6644, 0.6168], ["Ga", 0.337, 0.169, 0.6171], ["Ga", 0.5071, 0.5002, 0.6187], ["Ga", 0.6606, 0.8273, 0.6184], ["Ga", 0.5021, 0.9946, 0.6201], ["Ga", 0.6679, 0.325, 0.6157], ["Ga", 0.8363, 0.6657, 0.6174], ["Ga", 0.8356, 0.1631, 0.6142], ["N", 0.1679, 0.6686, 0.6028], ["N", 0.3364, 0.9995, 0.6051], ["N", 0.1702, 0.1679, 0.6029], ["N", 0.3396, 0.4999, 0.6043], ["N", 0.4984, 0.83, 0.6034], ["N", 0.5035, 0.3335, 0.6034], ["N", 0.6697, 0.666, 0.6038], ["N", 0.8293, 0.9915, 0.6033], ["N", 0.6652, 0.1578, 0.6025], ["N", 0.8353, 0.497, 0.6043], ["N", 1.0, 0.8319, 0.6028], ["N", 0.0037, 0.3345, 0.6023], ["Ga", 0.1668, 0.6672, 0.5602], ["Ga", 0.3342, 0.9997, 0.5613], ["Ga", 0.1675, 0.1672, 0.5601], ["Ga", 0.3346, 0.5, 0.5607], ["Ga", 0.5001, 0.8335, 0.5606], ["Ga", 0.5002, 0.3337, 0.5603], ["Ga", 0.667, 0.6667, 0.5607], ["Ga", 0.8323, 0.9979, 0.5602], ["Ga", 0.6656, 0.1646, 0.5599], ["Ga", 0.834, 0.4999, 0.5607], ["Ga", 0.0001, 0.833, 0.5602], ["Ga", 0.001, 0.3343, 0.5599], ["N", 0.0, 0.5, 0.5463], ["N", 0.1667, 0.8333, 0.5463], ["N", 0.0, 0.0, 0.5463], ["N", 0.1667, 0.3333, 0.5463], ["N", 0.3333, 0.6667, 0.5463], ["N", 0.3333, 0.1667, 0.5463], ["N", 0.5, 0.5, 0.5463], ["N", 0.6667, 0.8333, 0.5463], ["N", 0.5, 0.0, 0.5463], ["N", 0.6667, 0.3333, 0.5463], ["N", 0.8333, 0.6667, 0.5463], ["N", 0.8333, 0.1667, 0.5463], ["Ga", 0.0, 0.5, 0.5032], ["Ga", 0.1667, 0.8333, 0.5032], ["Ga", 0.0, 0.0, 0.5032], ["Ga", 0.1667, 0.3333, 0.5032], ["Ga", 0.3333, 0.6667, 0.5032], ["Ga", 0.3333, 0.1667, 0.5032], ["Ga", 0.5, 0.5, 0.5032], ["Ga", 0.6667, 0.8333, 0.5032], ["Ga", 0.5, 0.0, 0.5032], ["Ga", 0.6667, 0.3333, 0.5032], ["Ga", 0.8333, 0.6667, 0.5032], ["Ga", 0.8333, 0.1667, 0.5032], ["N", 0.1667, 0.6667, 0.4892], ["N", 0.3333, 1.0, 0.4892], ["N", 0.1667, 0.1667, 0.4892], ["N", 0.3333, 0.5, 0.4892], ["N", 0.5, 0.8333, 0.4892], ["N", 0.5, 0.3333, 0.4892], ["N", 0.6667, 0.6667, 0.4892], ["N", 0.8333, 1.0, 0.4892], ["N", 0.6667, 0.1667, 0.4892], ["N", 0.8333, 0.5, 0.4892], ["N", 0.0, 0.8333, 0.4892], ["N", 1.0, 0.3333, 0.4892], ["Ga", 0.1667, 0.6667, 0.4461], ["Ga", 0.3333, 1.0, 0.4461], ["Ga", 0.1667, 0.1667, 0.4461], ["Ga", 0.3333, 0.5, 0.4461], ["Ga", 0.5, 0.8333, 0.4461], ["Ga", 0.5, 0.3333, 0.4461], ["Ga", 0.6667, 0.6667, 0.4461], ["Ga", 0.8333, 1.0, 0.4461], ["Ga", 0.6667, 0.1667, 0.4461], ["Ga", 0.8333, 0.5, 0.4461], ["Ga", 0.0, 0.8333, 0.4461], ["Ga", 1.0, 0.3333, 0.4461], ["N", 0.0, 0.5, 0.432], ["N", 0.1667, 0.8333, 0.432], ["N", 0.0, 0.0, 0.432], ["N", 0.1667, 0.3333, 0.432], ["N", 0.3333, 0.6667, 0.432], ["N", 0.3333, 0.1667, 0.432], ["N", 0.5, 0.5, 0.432], ["N", 0.6667, 0.8333, 0.432], ["N", 0.5, 0.0, 0.432], ["N", 0.6667, 0.3333, 0.432], ["N", 0.8333, 0.6667, 0.432], ["N", 0.8333, 0.1667, 0.432], ["Ga", 0.0, 0.5, 0.3889], ["Ga", 0.1667, 0.8333, 0.3889], ["Ga", 0.0, 0.0, 0.3889], ["Ga", 0.1667, 0.3333, 0.3889], ["Ga", 0.3333, 0.6667, 0.3889], ["Ga", 0.3333, 0.1667, 0.3889], ["Ga", 0.5, 0.5, 0.3889], ["Ga", 0.6667, 0.8333, 0.3889], ["Ga", 0.5, 0.0, 0.3889], ["Ga", 0.6667, 0.3333, 0.3889], ["Ga", 0.8333, 0.6667, 0.3889], ["Ga", 0.8333, 0.1667, 0.3889], ["N", 0.1667, 0.6667, 0.3748], ["N", 0.3333, 1.0, 0.3748], ["N", 0.1667, 0.1667, 0.3748], ["N", 0.3333, 0.5, 0.3748], ["N", 0.5, 0.8333, 0.3748], ["N", 0.5, 0.3333, 0.3748], ["N", 0.6667, 0.6667, 0.3748], ["N", 0.8333, 1.0, 0.3748], ["N", 0.6667, 0.1667, 0.3748], ["N", 0.8333, 0.5, 0.3748], ["N", 0.0, 0.8333, 0.3748], ["N", 1.0, 0.3333, 0.3748], ["H", 0.3333, 1.0, 0.3524], ["H", 0.1667, 0.1667, 0.3524], ["H", 0.3333, 0.5, 0.3524], ["H", 0.5, 0.8333, 0.3524], ["H", 0.6667, 0.6667, 0.3524], ["H", 0.6667, 0.1667, 0.3524], ["H", 0.8333, 0.5, 0.3524], ["H", 0.0, 0.8333, 0.3524], ["H", 1.0, 0.3333, 0.3524], ["Ga", 0.9906, 0.4896, 0.9996], ["Ga", 0.1637, 0.8322, 0.0019], ["Ga", 0.0043, 0.0062, 0.0016], ["Ga", 0.1626, 0.3334, 0.9989], ["Ga", 0.3232, 0.6601, 0.9973], ["Ga", 0.3345, 0.1703, 0.9983], ["Ga", 0.5066, 0.4947, 0.9991], ["Ga", 0.6675, 0.8291, 0.0038], ["Ga", 0.4964, 0.994, 0.0015], ["Ga", 0.6631, 0.3277, 0.9986], ["Ga", 0.8352, 0.6713, 0.9978], ["Ga", 0.8265, 0.1561, 0.0023], ["N", 0.1591, 0.6604, 0.0136], ["N", 0.3318, 0.0013, 0.0135], ["N", 0.1708, 0.1726, 0.0145], ["N", 0.3359, 0.4996, 0.0111], ["N", 0.4932, 0.8239, 0.0144], ["N", 0.5007, 0.3291, 0.0143], ["N", 0.6674, 0.6621, 0.0148], ["N", 0.8352, 0.9965, 0.0159], ["N", 0.6612, 0.1624, 0.0151], ["N", 0.8286, 0.4995, 0.0123], ["N", 0.0001, 0.8356, 0.0147], ["N", 0.9956, 0.3268, 0.0148], ["Ga", 0.1659, 0.6654, 0.0569], ["Ga", 0.3334, 0.0013, 0.0569], ["Ga", 0.168, 0.1681, 0.0571], ["Ga", 0.3342, 0.5004, 0.0558], ["Ga", 0.4983, 0.8315, 0.0573], ["Ga", 0.5003, 0.3326, 0.0569], ["Ga", 0.6671, 0.6652, 0.0573], ["Ga", 0.8343, 0.0001, 0.0583], ["Ga", 0.6658, 0.1668, 0.0575], ["Ga", 0.8325, 0.5002, 0.0561], ["Ga", 0.9994, 0.8332, 0.0573], ["Ga", 0.0001, 0.3327, 0.0573], ["N", 0.0, 0.5, 0.0713], ["N", 0.1667, 0.8333, 0.0713], ["N", 0.0, 0.0, 0.0713], ["N", 0.1667, 0.3333, 0.0713], ["N", 0.3333, 0.6667, 0.0713], ["N", 0.3333, 0.1667, 0.0713], ["N", 0.5, 0.5, 0.0713], ["N", 0.6667, 0.8333, 0.0713], ["N", 0.5, 0.0, 0.0713], ["N", 0.6667, 0.3333, 0.0713], ["N", 0.8333, 0.6667, 0.0713], ["N", 0.8333, 0.1667, 0.0713], ["Ga", 0.0, 0.5, 0.1143], ["Ga", 0.1667, 0.8333, 0.1143], ["Ga", 0.0, 0.0, 0.1143], ["Ga", 0.1667, 0.3333, 0.1143], ["Ga", 0.3333, 0.6667, 0.1143], ["Ga", 0.3333, 0.1667, 0.1143], ["Ga", 0.5, 0.5, 0.1143], ["Ga", 0.6667, 0.8333, 0.1143], ["Ga", 0.5, 0.0, 0.1143], ["Ga", 0.6667, 0.3333, 0.1143], ["Ga", 0.8333, 0.6667, 0.1143], ["Ga", 0.8333, 0.1667, 0.1143], ["N", 0.1667, 0.6667, 0.1284], ["N", 0.3333, 1.0, 0.1284], ["N", 0.1667, 0.1667, 0.1284], ["N", 0.3333, 0.5, 0.1284], ["N", 0.5, 0.8333, 0.1284], ["N", 0.5, 0.3333, 0.1284], ["N", 0.6667, 0.6667, 0.1284], ["N", 0.8333, 1.0, 0.1284], ["N", 0.6667, 0.1667, 0.1284], ["N", 0.8333, 0.5, 0.1284], ["N", 0.0, 0.8333, 0.1284], ["N", 1.0, 0.3333, 0.1284], ["Ga", 0.1667, 0.6667, 0.1715], ["Ga", 0.3333, 1.0, 0.1715], ["Ga", 0.1667, 0.1667, 0.1715], ["Ga", 0.3333, 0.5, 0.1715], ["Ga", 0.5, 0.8333, 0.1715], ["Ga", 0.5, 0.3333, 0.1715], ["Ga", 0.6667, 0.6667, 0.1715], ["Ga", 0.8333, 1.0, 0.1715], ["Ga", 0.6667, 0.1667, 0.1715], ["Ga", 0.8333, 0.5, 0.1715], ["Ga", 0.0, 0.8333, 0.1715], ["Ga", 1.0, 0.3333, 0.1715], ["N", 0.0, 0.5, 0.1856], ["N", 0.1667, 0.8333, 0.1856], ["N", 0.0, 0.0, 0.1856], ["N", 0.1667, 0.3333, 0.1856], ["N", 0.3333, 0.6667, 0.1856], ["N", 0.3333, 0.1667, 0.1856], ["N", 0.5, 0.5, 0.1856], ["N", 0.6667, 0.8333, 0.1856], ["N", 0.5, 0.0, 0.1856], ["N", 0.6667, 0.3333, 0.1856], ["N", 0.8333, 0.6667, 0.1856], ["N", 0.8333, 0.1667, 0.1856], ["Ga", 0.0, 0.5, 0.2287], ["Ga", 0.1667, 0.8333, 0.2287], ["Ga", 0.0, 0.0, 0.2287], ["Ga", 0.1667, 0.3333, 0.2287], ["Ga", 0.3333, 0.6667, 0.2287], ["Ga", 0.3333, 0.1667, 0.2287], ["Ga", 0.5, 0.5, 0.2287], ["Ga", 0.6667, 0.8333, 0.2287], ["Ga", 0.5, 0.0, 0.2287], ["Ga", 0.6667, 0.3333, 0.2287], ["Ga", 0.8333, 0.6667, 0.2287], ["Ga", 0.8333, 0.1667, 0.2287], ["N", 0.1667, 0.6667, 0.2428], ["N", 0.3333, 1.0, 0.2428], ["N", 0.1667, 0.1667, 0.2428], ["N", 0.3333, 0.5, 0.2428], ["N", 0.5, 0.8333, 0.2428], ["N", 0.5, 0.3333, 0.2428], ["N", 0.6667, 0.6667, 0.2428], ["N", 0.8333, 1.0, 0.2428], ["N", 0.6667, 0.1667, 0.2428], ["N", 0.8333, 0.5, 0.2428], ["N", 0.0, 0.8333, 0.2428], ["N", 1.0, 0.3333, 0.2428], ["H", 0.3333, 1.0, 0.2652], ["H", 0.1667, 0.1667, 0.2652], ["H", 0.3333, 0.5, 0.2652], ["H", 0.5, 0.8333, 0.2652], ["H", 0.6667, 0.6667, 0.2652], ["H", 0.6667, 0.1667, 0.2652], ["H", 0.8333, 0.5, 0.2652], ["H", 0.0, 0.8333, 0.2652], ["H", 1.0, 0.3333, 0.2652], ["Al", 0.1453, 0.2333, 0.734], ["O", 0.4009, 0.623, 0.7049], ["Al", 0.0268, 0.8714, 0.9462], ["O", 0.8379, 0.014, 0.8761], ["O", 0.1185, 0.1438, 0.7009], ["O", 0.5532, 0.4967, 0.6595], ["Al", 0.3865, 0.5413, 0.7399], ["Al", 0.8488, 0.0611, 0.8372], ["O", 0.3487, 0.0264, 0.704], ["O", 0.574, 0.4964, 0.9608], ["O", 0.7712, 0.1138, 0.9635], ["O", 0.3504, 0.7678, 0.8112], ["O", 0.3657, 0.4966, 0.8461], ["O", 0.0518, 0.0338, 0.9613], ["O", 0.3039, 0.9664, 0.7661], ["Al", 0.6227, 0.129, 0.8307], ["O", 0.1261, 0.0151, 0.8597], ["O", 0.4533, 0.3714, 0.8008], ["Al", 0.7584, 0.7649, 0.8054], ["O", 0.1037, 0.8159, 0.8165], ["O", 0.5254, 0.7631, 0.923], ["Al", 0.8541, 0.0461, 0.7735], ["O", 0.7579, 0.273, 0.8106], ["O", 0.319, 0.6562, 0.6573], ["O", 0.4185, 0.133, 0.9038], ["O", 0.724, 0.4313, 0.9045], ["O", 0.2157, 0.4117, 0.727], ["Al", 0.2556, 0.8444, 0.7957], ["Hf", 0.1019, 0.47, 0.9274], ["Al", 0.3877, 0.2205, 0.8246], ["O", 0.2241, 0.1042, 0.8062], ["Al", 0.2188, 0.0645, 0.7688], ["O", 0.6315, 0.1339, 0.8689], ["O", 0.0317, 0.5753, 0.9069], ["Hf", 0.5436, 0.3392, 0.9261], ["Al", 0.8018, 0.2778, 0.6763], ["O", 0.8344, 0.6714, 0.6589], ["O", 0.6461, 0.2786, 0.6556], ["Al", 0.7349, 0.4163, 0.7272], ["O", 0.8549, 0.1738, 0.6541], ["O", 0.275, 0.5312, 0.8993], ["O", 0.0736, 0.8418, 0.7118], ["Al", 0.6241, 0.9418, 0.9453], ["Hf", 0.9736, 0.6391, 0.6863], ["O", 0.581, 0.7012, 0.8158], ["O", 0.0229, 0.0356, 0.6555], ["O", 0.8308, 0.4369, 0.6926], ["O", 0.4784, 0.8194, 0.8659], ["O", 0.1354, 0.8383, 0.6579], ["O", 0.9679, 0.1541, 0.745], ["O", 0.7817, 0.8568, 0.7715], ["Al", 0.8028, 0.2701, 0.9452], ["O", 0.9044, 0.2845, 0.9132], ["O", 0.3451, 0.2159, 0.9583], ["O", 0.1586, 0.3424, 0.6577], ["O", 0.5242, 0.5178, 0.7477], ["Al", 0.4358, 0.5191, 0.8113], ["O", 0.6807, 0.8348, 0.9636], ["Al", 0.2233, 0.5961, 0.7918], ["O", 0.0309, 0.5226, 0.6579], ["Al", 0.4963, 0.0238, 0.8948], ["Al", 0.1868, 0.2, 0.9441], ["O", 0.9163, 0.7053, 0.8667], ["O", 0.0712, 0.4748, 0.8074], ["Hf", 0.637, 0.6701, 0.9343], ["O", 0.6141, 0.3156, 0.7613], ["O", 0.4644, 0.1141, 0.8207], ["Al", 0.5139, 0.8124, 0.8296], ["O", 0.854, 0.6058, 0.7297], ["Hf", 0.1813, 0.0167, 0.6812], ["O", 0.3499, 0.8525, 0.9079], ["O", 0.2556, 0.6476, 0.9565], ["O", 0.8462, 0.3567, 0.7457], ["O", 0.6582, 0.2924, 0.9573], ["O", 0.0809, 0.9454, 0.9111], ["O", 0.4985, 0.4814, 0.9066], ["O", 0.6614, 0.9873, 0.8237], ["O", 0.1449, 0.6441, 0.7072], ["O", 0.5028, 0.9534, 0.6603], ["O", 0.2012, 0.709, 0.7667], ["Al", 0.7941, 0.1507, 0.8869], ["O", 0.9522, 0.4241, 0.9611], ["Al", 0.2578, 0.121, 0.8862], ["Hf", 0.928, 0.8878, 0.8804], ["O", 0.3429, 0.5465, 0.7798], ["Al", 0.9381, 0.6588, 0.83], ["Al", 0.5266, 0.3292, 0.6729], ["O", 0.2263, 0.2437, 0.9061], ["Al", 0.3948, 0.718, 0.8959], ["O", 0.5675, 0.3496, 0.7093], ["Al", 0.7247, 0.255, 0.7731], ["Al", 0.4794, 0.355, 0.7607], ["Al", 0.6859, 0.6746, 0.6751], ["Al", 0.8506, 0.2117, 0.7301], ["O", 0.8879, 0.892, 0.8314], ["O", 0.9077, 0.4994, 0.8478], ["O", 0.4435, 0.8659, 0.7123], ["O", 0.6141, 0.7744, 0.659], ["Al", 0.9273, 0.3708, 0.8287], ["O", 0.6496, 0.0542, 0.9154], ["O", 0.4691, 0.9361, 0.9619], ["Hf", 0.1865, 0.5008, 0.6874], ["O", 0.1522, 0.3304, 0.9575], ["O", 0.3545, 0.1876, 0.6588], ["O", 0.9679, 0.2908, 0.6981], ["Hf", 0.8818, 0.792, 0.7399], ["Al", 0.5141, 0.0348, 0.6952], ["Al", 0.077, 0.9676, 0.8231], ["O", 0.8209, 0.65, 0.8032], ["O", 0.8927, 0.2322, 0.8526], ["Al", 0.4666, 0.7741, 0.6794], ["O", 0.1665, 0.8463, 0.96], ["O", 0.0458, 0.9549, 0.7612], ["Al", 0.8847, 0.5442, 0.8858], ["O", 0.292, 0.2273, 0.7511], ["O", 0.7664, 0.7777, 0.7064], ["O", 0.6932, 0.1498, 0.7038], ["O", 0.8642, 0.729, 0.9588], ["O", 0.3622, 0.2632, 0.8606], ["Al", 0.0141, 0.1829, 0.6732], ["Hf", 0.2547, 0.8311, 0.7287], ["Al", 0.3017, 0.8222, 0.9452], ["O", 0.7344, 0.1037, 0.7619], ["O", 0.9461, 0.116, 0.8053], ["O", 0.7803, 0.7593, 0.9061], ["Al", 0.3497, 0.4158, 0.8809]]}, "structure_after_r2scan": {"lattice_angstrom": [[9.567, 5.524, 0.0], [-9.567, 5.524, 0.0], [0.0, 0.0, 45.431]], "sites_fractional": [["Ga", 0.0067, 0.5032, 0.6179], ["Ga", 0.166, 0.8348, 0.6186], ["Ga", 0.0011, 0.0014, 0.6163], ["Ga", 0.1705, 0.3368, 0.6171], ["Ga", 0.3323, 0.6673, 0.6169], ["Ga", 0.3376, 0.1715, 0.6175], ["Ga", 0.5079, 0.503, 0.6188], ["Ga", 0.6617, 0.83, 0.6187], ["Ga", 0.5029, 0.9971, 0.6203], ["Ga", 0.6686, 0.3275, 0.616], ["Ga", 0.8369, 0.6683, 0.6178], ["Ga", 0.836, 0.1658, 0.6147], ["N", 0.1687, 0.6712, 0.603], ["N", 0.3372, 0.0019, 0.6054], ["N", 0.1711, 0.1703, 0.603], ["N", 0.34, 0.5022, 0.6044], ["N", 0.4998, 0.8328, 0.6036], ["N", 0.5043, 0.3359, 0.6035], ["N", 0.6705, 0.6687, 0.6039], ["N", 0.8302, 0.9945, 0.6035], ["N", 0.6658, 0.1604, 0.6027], ["N", 0.8358, 0.4996, 0.6045], ["N", 0.0006, 0.8344, 0.6031], ["N", 0.0044, 0.3369, 0.6025], ["Ga", 0.1669, 0.6676, 0.5604], ["Ga", 0.3342, 1.0, 0.5615], ["Ga", 0.1676, 0.1675, 0.5603], ["Ga", 0.3346, 0.5003, 0.5609], ["Ga", 0.5003, 0.8339, 0.5608], ["Ga", 0.5002, 0.3339, 0.5605], ["Ga", 0.6672, 0.6672, 0.5608], ["Ga", 0.8323, 0.9983, 0.5604], ["Ga", 0.6656, 0.1649, 0.5601], ["Ga", 0.8341, 0.5003, 0.5609], ["Ga", 0.0002, 0.8333, 0.5604], ["Ga", 0.0011, 0.3346, 0.56], ["N", 0.0, 0.5, 0.5463], ["N", 0.1667, 0.8333, 0.5463], ["N", 0.0, 0.0, 0.5463], ["N", 0.1667, 0.3333, 0.5463], ["N", 0.3333, 0.6667, 0.5463], ["N", 0.3333, 0.1667, 0.5463], ["N", 0.5, 0.5, 0.5463], ["N", 0.6667, 0.8333, 0.5463], ["N", 0.5, 0.0, 0.5463], ["N", 0.6667, 0.3333, 0.5463], ["N", 0.8333, 0.6667, 0.5463], ["N", 0.8333, 0.1667, 0.5463], ["Ga", 0.0, 0.5, 0.5032], ["Ga", 0.1667, 0.8333, 0.5032], ["Ga", 0.0, 0.0, 0.5032], ["Ga", 0.1667, 0.3333, 0.5032], ["Ga", 0.3333, 0.6667, 0.5032], ["Ga", 0.3333, 0.1667, 0.5032], ["Ga", 0.5, 0.5, 0.5032], ["Ga", 0.6667, 0.8333, 0.5032], ["Ga", 0.5, 0.0, 0.5032], ["Ga", 0.6667, 0.3333, 0.5032], ["Ga", 0.8333, 0.6667, 0.5032], ["Ga", 0.8333, 0.1667, 0.5032], ["N", 0.1667, 0.6667, 0.4892], ["N", 0.3333, 1.0, 0.4892], ["N", 0.1667, 0.1667, 0.4892], ["N", 0.3333, 0.5, 0.4892], ["N", 0.5, 0.8333, 0.4892], ["N", 0.5, 0.3333, 0.4892], ["N", 0.6667, 0.6667, 0.4892], ["N", 0.8333, 1.0, 0.4892], ["N", 0.6667, 0.1667, 0.4892], ["N", 0.8333, 0.5, 0.4892], ["N", 0.0, 0.8333, 0.4892], ["N", 1.0, 0.3333, 0.4892], ["Ga", 0.1667, 0.6667, 0.4461], ["Ga", 0.3333, 1.0, 0.4461], ["Ga", 0.1667, 0.1667, 0.4461], ["Ga", 0.3333, 0.5, 0.4461], ["Ga", 0.5, 0.8333, 0.4461], ["Ga", 0.5, 0.3333, 0.4461], ["Ga", 0.6667, 0.6667, 0.4461], ["Ga", 0.8333, 1.0, 0.4461], ["Ga", 0.6667, 0.1667, 0.4461], ["Ga", 0.8333, 0.5, 0.4461], ["Ga", 0.0, 0.8333, 0.4461], ["Ga", 1.0, 0.3333, 0.4461], ["N", 0.0, 0.5, 0.432], ["N", 0.1667, 0.8333, 0.432], ["N", 0.0, 0.0, 0.432], ["N", 0.1667, 0.3333, 0.432], ["N", 0.3333, 0.6667, 0.432], ["N", 0.3333, 0.1667, 0.432], ["N", 0.5, 0.5, 0.432], ["N", 0.6667, 0.8333, 0.432], ["N", 0.5, 0.0, 0.432], ["N", 0.6667, 0.3333, 0.432], ["N", 0.8333, 0.6667, 0.432], ["N", 0.8333, 0.1667, 0.432], ["Ga", 0.0, 0.5, 0.3889], ["Ga", 0.1667, 0.8333, 0.3889], ["Ga", 0.0, 0.0, 0.3889], ["Ga", 0.1667, 0.3333, 0.3889], ["Ga", 0.3333, 0.6667, 0.3889], ["Ga", 0.3333, 0.1667, 0.3889], ["Ga", 0.5, 0.5, 0.3889], ["Ga", 0.6667, 0.8333, 0.3889], ["Ga", 0.5, 0.0, 0.3889], ["Ga", 0.6667, 0.3333, 0.3889], ["Ga", 0.8333, 0.6667, 0.3889], ["Ga", 0.8333, 0.1667, 0.3889], ["N", 0.1667, 0.6667, 0.3748], ["N", 0.3333, 1.0, 0.3748], ["N", 0.1667, 0.1667, 0.3748], ["N", 0.3333, 0.5, 0.3748], ["N", 0.5, 0.8333, 0.3748], ["N", 0.5, 0.3333, 0.3748], ["N", 0.6667, 0.6667, 0.3748], ["N", 0.8333, 1.0, 0.3748], ["N", 0.6667, 0.1667, 0.3748], ["N", 0.8333, 0.5, 0.3748], ["N", 0.0, 0.8333, 0.3748], ["N", 1.0, 0.3333, 0.3748], ["H", 0.3333, 1.0, 0.3524], ["H", 0.1667, 0.1667, 0.3524], ["H", 0.3333, 0.5, 0.3524], ["H", 0.5, 0.8333, 0.3524], ["H", 0.6667, 0.6667, 0.3524], ["H", 0.6667, 0.1667, 0.3524], ["H", 0.8333, 0.5, 0.3524], ["H", 0.0, 0.8333, 0.3524], ["H", 1.0, 0.3333, 0.3524], ["Ga", 0.9898, 0.4914, 0.9993], ["Ga", 0.1598, 0.8345, 0.9997], ["Ga", 0.0032, 0.0065, 0.0004], ["Ga", 0.162, 0.3358, 0.9987], ["Ga", 0.3227, 0.664, 0.997], ["Ga", 0.3341, 0.1736, 0.9981], ["Ga", 0.5062, 0.499, 0.999], ["Ga", 0.6662, 0.8306, 0.0044], ["Ga", 0.4955, 0.9957, 0.0011], ["Ga", 0.6628, 0.3294, 0.9986], ["Ga", 0.8344, 0.6713, 0.9992], ["Ga", 0.8273, 0.1587, 0.0022], ["N", 0.1579, 0.6638, 0.013], ["N", 0.3299, 0.0024, 0.0127], ["N", 0.169, 0.1734, 0.014], ["N", 0.335, 0.5026, 0.011], ["N", 0.4924, 0.8264, 0.0146], ["N", 0.5008, 0.3325, 0.014], ["N", 0.6666, 0.6639, 0.0154], ["N", 0.8354, 0.9986, 0.0157], ["N", 0.6609, 0.1639, 0.0148], ["N", 0.8281, 0.4993, 0.0129], ["N", 0.0001, 0.8383, 0.0147], ["N", 0.9955, 0.3292, 0.0147], ["Ga", 0.1655, 0.6662, 0.0564], ["Ga", 0.3326, 0.001, 0.0564], ["Ga", 0.1675, 0.168, 0.0567], ["Ga", 0.334, 0.5009, 0.0557], ["Ga", 0.4978, 0.8318, 0.0573], ["Ga", 0.5003, 0.333, 0.0567], ["Ga", 0.6669, 0.6654, 0.0576], ["Ga", 0.8348, 0.0004, 0.058], ["Ga", 0.6656, 0.1668, 0.0574], ["Ga", 0.8324, 0.4999, 0.0563], ["Ga", 1.0, 0.834, 0.0572], ["Ga", 0.0, 0.333, 0.0572], ["N", 0.0, 0.5, 0.0713], ["N", 0.1667, 0.8333, 0.0713], ["N", 0.0, 0.0, 0.0713], ["N", 0.1667, 0.3333, 0.0713], ["N", 0.3333, 0.6667, 0.0713], ["N", 0.3333, 0.1667, 0.0713], ["N", 0.5, 0.5, 0.0713], ["N", 0.6667, 0.8333, 0.0713], ["N", 0.5, 0.0, 0.0713], ["N", 0.6667, 0.3333, 0.0713], ["N", 0.8333, 0.6667, 0.0713], ["N", 0.8333, 0.1667, 0.0713], ["Ga", 0.0, 0.5, 0.1143], ["Ga", 0.1667, 0.8333, 0.1143], ["Ga", 0.0, 0.0, 0.1143], ["Ga", 0.1667, 0.3333, 0.1143], ["Ga", 0.3333, 0.6667, 0.1143], ["Ga", 0.3333, 0.1667, 0.1143], ["Ga", 0.5, 0.5, 0.1143], ["Ga", 0.6667, 0.8333, 0.1143], ["Ga", 0.5, 0.0, 0.1143], ["Ga", 0.6667, 0.3333, 0.1143], ["Ga", 0.8333, 0.6667, 0.1143], ["Ga", 0.8333, 0.1667, 0.1143], ["N", 0.1667, 0.6667, 0.1284], ["N", 0.3333, 1.0, 0.1284], ["N", 0.1667, 0.1667, 0.1284], ["N", 0.3333, 0.5, 0.1284], ["N", 0.5, 0.8333, 0.1284], ["N", 0.5, 0.3333, 0.1284], ["N", 0.6667, 0.6667, 0.1284], ["N", 0.8333, 1.0, 0.1284], ["N", 0.6667, 0.1667, 0.1284], ["N", 0.8333, 0.5, 0.1284], ["N", 0.0, 0.8333, 0.1284], ["N", 1.0, 0.3333, 0.1284], ["Ga", 0.1667, 0.6667, 0.1715], ["Ga", 0.3333, 1.0, 0.1715], ["Ga", 0.1667, 0.1667, 0.1715], ["Ga", 0.3333, 0.5, 0.1715], ["Ga", 0.5, 0.8333, 0.1715], ["Ga", 0.5, 0.3333, 0.1715], ["Ga", 0.6667, 0.6667, 0.1715], ["Ga", 0.8333, 1.0, 0.1715], ["Ga", 0.6667, 0.1667, 0.1715], ["Ga", 0.8333, 0.5, 0.1715], ["Ga", 0.0, 0.8333, 0.1715], ["Ga", 1.0, 0.3333, 0.1715], ["N", 0.0, 0.5, 0.1856], ["N", 0.1667, 0.8333, 0.1856], ["N", 0.0, 0.0, 0.1856], ["N", 0.1667, 0.3333, 0.1856], ["N", 0.3333, 0.6667, 0.1856], ["N", 0.3333, 0.1667, 0.1856], ["N", 0.5, 0.5, 0.1856], ["N", 0.6667, 0.8333, 0.1856], ["N", 0.5, 0.0, 0.1856], ["N", 0.6667, 0.3333, 0.1856], ["N", 0.8333, 0.6667, 0.1856], ["N", 0.8333, 0.1667, 0.1856], ["Ga", 0.0, 0.5, 0.2287], ["Ga", 0.1667, 0.8333, 0.2287], ["Ga", 0.0, 0.0, 0.2287], ["Ga", 0.1667, 0.3333, 0.2287], ["Ga", 0.3333, 0.6667, 0.2287], ["Ga", 0.3333, 0.1667, 0.2287], ["Ga", 0.5, 0.5, 0.2287], ["Ga", 0.6667, 0.8333, 0.2287], ["Ga", 0.5, 0.0, 0.2287], ["Ga", 0.6667, 0.3333, 0.2287], ["Ga", 0.8333, 0.6667, 0.2287], ["Ga", 0.8333, 0.1667, 0.2287], ["N", 0.1667, 0.6667, 0.2428], ["N", 0.3333, 1.0, 0.2428], ["N", 0.1667, 0.1667, 0.2428], ["N", 0.3333, 0.5, 0.2428], ["N", 0.5, 0.8333, 0.2428], ["N", 0.5, 0.3333, 0.2428], ["N", 0.6667, 0.6667, 0.2428], ["N", 0.8333, 1.0, 0.2428], ["N", 0.6667, 0.1667, 0.2428], ["N", 0.8333, 0.5, 0.2428], ["N", 0.0, 0.8333, 0.2428], ["N", 1.0, 0.3333, 0.2428], ["H", 0.3333, 1.0, 0.2652], ["H", 0.1667, 0.1667, 0.2652], ["H", 0.3333, 0.5, 0.2652], ["H", 0.5, 0.8333, 0.2652], ["H", 0.6667, 0.6667, 0.2652], ["H", 0.6667, 0.1667, 0.2652], ["H", 0.8333, 0.5, 0.2652], ["H", 0.0, 0.8333, 0.2652], ["H", 1.0, 0.3333, 0.2652], ["Al", 0.1494, 0.2421, 0.7342], ["O", 0.4034, 0.6302, 0.7049], ["Al", 0.0087, 0.873, 0.9413], ["O", 0.8274, 0.0181, 0.8767], ["O", 0.116, 0.1478, 0.7016], ["O", 0.5549, 0.5024, 0.6594], ["Al", 0.387, 0.5493, 0.74], ["Al", 0.8363, 0.0592, 0.8377], ["O", 0.3501, 0.0322, 0.7043], ["O", 0.5716, 0.5092, 0.9603], ["O", 0.7743, 0.1177, 0.9634], ["O", 0.3402, 0.7722, 0.8106], ["O", 0.3574, 0.4963, 0.8459], ["O", 0.0471, 0.0355, 0.9596], ["O", 0.2989, 0.9693, 0.7666], ["Al", 0.6181, 0.1366, 0.8308], ["O", 0.1071, 0.0465, 0.8568], ["O", 0.4521, 0.38, 0.8009], ["Al", 0.7451, 0.7656, 0.805], ["O", 0.0934, 0.8253, 0.817], ["O", 0.5509, 0.7821, 0.9199], ["Al", 0.8599, 0.0525, 0.7738], ["O", 0.7542, 0.2833, 0.8113], ["O", 0.3225, 0.6632, 0.6573], ["O", 0.4208, 0.149, 0.9047], ["O", 0.7272, 0.4462, 0.9055], ["O", 0.2183, 0.4187, 0.7263], ["Al", 0.2388, 0.8453, 0.7965], ["Hf", 0.1034, 0.4792, 0.9272], ["Al", 0.3857, 0.229, 0.825], ["O", 0.2247, 0.1194, 0.8058], ["Al", 0.2203, 0.0722, 0.7691], ["O", 0.6278, 0.1379, 0.869], ["O", 0.0343, 0.5862, 0.9066], ["Hf", 0.5422, 0.3505, 0.9263], ["Al", 0.8029, 0.2829, 0.6771], ["O", 0.836, 0.6773, 0.6593], ["O", 0.6473, 0.2836, 0.656], ["Al", 0.7354, 0.4228, 0.7275], ["O", 0.8556, 0.1797, 0.6545], ["O", 0.2816, 0.5441, 0.9002], ["O", 0.0757, 0.8509, 0.7135], ["Al", 0.627, 0.9487, 0.9448], ["Hf", 0.974, 0.6444, 0.6873], ["O", 0.5682, 0.7039, 0.8137], ["O", 0.0237, 0.0415, 0.6557], ["O", 0.8322, 0.4427, 0.693], ["O", 0.4789, 0.8146, 0.8639], ["O", 0.1363, 0.8457, 0.6584], ["O", 0.9752, 0.1683, 0.7467], ["O", 0.7785, 0.8641, 0.7715], ["Al", 0.7995, 0.2715, 0.9443], ["O", 0.9059, 0.2937, 0.9123], ["O", 0.3446, 0.2256, 0.9585], ["O", 0.1586, 0.3473, 0.6579], ["O", 0.5248, 0.5267, 0.7482], ["Al", 0.4259, 0.5221, 0.8111], ["O", 0.6731, 0.834, 0.9644], ["Al", 0.2154, 0.6003, 0.7915], ["O", 0.0312, 0.5277, 0.6581], ["Al", 0.498, 0.0436, 0.8969], ["Al", 0.1854, 0.2053, 0.9438], ["O", 0.9022, 0.7126, 0.8679], ["O", 0.0659, 0.475, 0.8072], ["Hf", 0.6579, 0.686, 0.9343], ["O", 0.6147, 0.3237, 0.7613], ["O", 0.4624, 0.1239, 0.8206], ["Al", 0.5062, 0.8178, 0.8276], ["O", 0.8568, 0.612, 0.73], ["Hf", 0.1815, 0.0224, 0.682], ["O", 0.3615, 0.8647, 0.9077], ["O", 0.2567, 0.6556, 0.956], ["O", 0.8472, 0.365, 0.7462], ["O", 0.6567, 0.2981, 0.9572], ["O", 0.1057, 0.9723, 0.9077], ["O", 0.5104, 0.4999, 0.9054], ["O", 0.6574, 0.9951, 0.8225], ["O", 0.1475, 0.6519, 0.707], ["O", 0.5049, 0.9588, 0.6607], ["O", 0.1889, 0.7114, 0.7666], ["Al", 0.7926, 0.1598, 0.8867], ["O", 0.9506, 0.4272, 0.9607], ["Al", 0.2469, 0.1282, 0.8862], ["Hf", 0.9322, 0.9046, 0.8787], ["O", 0.3349, 0.5503, 0.7792], ["Al", 0.9334, 0.6751, 0.8302], ["Al", 0.528, 0.335, 0.673], ["O", 0.2316, 0.2615, 0.9064], ["Al", 0.4063, 0.7293, 0.8956], ["O", 0.5705, 0.3595, 0.7092], ["Al", 0.726, 0.2649, 0.7737], ["Al", 0.4809, 0.3643, 0.7614], ["Al", 0.6876, 0.6798, 0.6758], ["Al", 0.8548, 0.2211, 0.7312], ["O", 0.8623, 0.8886, 0.8324], ["O", 0.9081, 0.5144, 0.848], ["O", 0.4458, 0.8721, 0.7129], ["O", 0.6177, 0.7808, 0.6595], ["Al", 0.9232, 0.3822, 0.8294], ["O", 0.653, 0.0752, 0.9169], ["O", 0.4683, 0.9383, 0.9615], ["Hf", 0.1896, 0.5087, 0.6873], ["O", 0.1497, 0.3347, 0.9576], ["O", 0.355, 0.1933, 0.6591], ["O", 0.9676, 0.2956, 0.6987], ["Hf", 0.882, 0.7962, 0.7413], ["Al", 0.5152, 0.0401, 0.6957], ["Al", 0.0535, 0.0104, 0.819], ["O", 0.814, 0.6567, 0.8025], ["O", 0.8877, 0.2356, 0.8513], ["Al", 0.4694, 0.7813, 0.6798], ["O", 0.1583, 0.8498, 0.9577], ["O", 0.0424, 0.9658, 0.7639], ["Al", 0.8856, 0.5545, 0.8861], ["O", 0.295, 0.2337, 0.7506], ["O", 0.7695, 0.7822, 0.7073], ["O", 0.6941, 0.156, 0.7048], ["O", 0.8598, 0.723, 0.9606], ["O", 0.3622, 0.2684, 0.8611], ["Al", 0.014, 0.1882, 0.6737], ["Hf", 0.2561, 0.8367, 0.7294], ["Al", 0.2989, 0.8293, 0.9443], ["O", 0.7431, 0.1155, 0.7637], ["O", 0.9561, 0.1054, 0.8071], ["O", 0.8434, 0.8214, 0.9167], ["Al", 0.352, 0.426, 0.8813]]}, "definitions": "The barrier for holes is the channel's valence edge less the insulator's, and that for electrons is the insulator's conduction edge less the channel's. By our own rule, the glass's valence edge passes over one filled level for every 20 anions, which in oxides usually puts it 0.2 to 0.7 eV under the highest, and with nitrogen can put it further. Its conduction edge passes over up to as many empty levels that are spread over fewer than ten atoms.", "run_times": ["r²SCAN and HSE06 on the channel's crystal (4 atoms): 11 s on 16 vCPUs (Intel Xeon).", "melt, quench and vibrations of the glass with PET-MAD, 6 runs (117 atoms): 940 to 1,363 s each on 4 vCPUs (Intel Xeon).", "r²SCAN relaxation of the glass in the DFT code, 6 runs (117 atoms): 84 to 136 s each on 16 vCPUs (AMD EPYC).", "levels of the glass in the DFT code, once with HSE06 and twice with dielectric-dependent PBE0, 6 runs (117 atoms): 218 to 411 s each on 16 vCPUs (AMD EPYC).", "melt and quench of the insulator on the channel with PET-MAD, 10 runs (294 atoms): 1,161 to 2,501 s each on 16 vCPUs (AMD EPYC).", "r²SCAN relaxation of the stack in the DFT code, 10 runs (384 atoms): 288 to 586 s each on 16 vCPUs (AMD EPYC, Intel Xeon)."]}